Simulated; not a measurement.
{"formula": "MgZn2P2", "space_group": "P-3m1", "property": "band gap", "method": {"name": "HSE06, without phonons or spin–orbit coupling, but for the values that name the coupling", "program": "dft", "known_error": "In our tests on 150 semiconductors to which it gave 1 to 4 eV, HSE06 missed the measured gap by 0.3 eV on average, and was up to about 1 eV too narrow in ionic ones."}, "notes": ["HSE06's band edges were sought on its k-mesh, at points where the ground state's bands lie at or near their edges, and where its own levels pointed to a narrower gap. So a place that symmetry doesn't fix is usually taken from those bands, and is only rough.", "Coordinates of k are in the reciprocal axes of the conventional cell."], "values": {"band_gap_eV": 1.24, "gap_type": "indirect", "valence_top_at": "Γ", "conduction_bottom_at": "near k = (0.41, 0, 0.34)", "least_direct_gap_eV": 2.16, "least_direct_gap_at": "Γ", "band_gap_with_spin_orbit_eV": 1.23}, "structure": {"cell": {"a": 3.922, "c": 6.484}, "sites": [["Mg", "1a", 0, 0, 0], ["Zn", "2d", "1/3", "2/3", 0.3675], ["P", "2d", "1/3", "2/3", 0.7562]], "relaxed_in": "r²SCAN", "starting_structure": "a calculated one, made by putting other elements into a structure from the Materials Project or the Crystallography Open Database and relaxing it with the learned potential PET-OMat"}, "ground_state": {"method": "r²SCAN", "program": "dft", "energy_above_hull_meV_per_atom": 0, "band_gap_eV": 0.93, "magnetic_order": "none"}, "notes_on_the_results": {"notes": ["The gap with spin–orbit coupling is HSE06's, less the 0.01 eV that the coupling takes from the gap in r²SCAN on this structure."]}, "run_times": {"this_property": ["HSE06 single point with band energies (5 atoms, 240 k-points, bands at 4 k-points): 12 s on 16 vCPUs (AMD EPYC).", "r²SCAN+SOC single point with band energies (5 atoms, 144 k-points, with a search for the band edges over many further k-points): 6 s on 16 vCPUs (AMD EPYC).", "Together these used 4.8 vCPU-minutes.", "Of these, the runs added for a study of the band edges with spin–orbit coupling (methods run: r²SCAN+SOC) used 96 vCPU-seconds.", "A calculation may also rest on runs that weren't added for it."]}}